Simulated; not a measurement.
{"formula": "Sr2DyMoO6", "space_group": "P2_1/c", "property": "band gap", "method": {"name": "HSE06, without phonons or spin–orbit coupling", "program": "our DFT code", "known_error": "In our one test on a magnet of a 4d or 5d metal HSE06's gap was about 2 eV wider than the measured one, and in 44 magnetic insulators of 3d metals it missed by 0.7 eV on average."}, "notes": ["The least direct gap is taken within one spin.", "HSE06's band edges were sought on its k-mesh, at points where the ground state's bands lie at or near their edges, and where its own levels pointed to a narrower gap. So a place that symmetry doesn't fix is usually taken from those bands, and is only rough.", "Real 4f levels can lie within the gap, and absorb light below it.", "An atomic sphere holds only a third to three quarters of a 4d or 5d ion's spin.", "Coordinates of k are in the reciprocal axes of the conventional cell.", "The remaining notes are on the crystal's structure and ground state.", "Dy is calculated as trivalent, with its 4f electrons held in the core, so their moment and levels are left out. Its PAW file is pslibrary's, regenerated with an added f projector that was set by agreement with VASP.", "The gap in r²SCAN+U may be too narrow, but a U on Mo or W can also open a gap in a crystal that is really a metal.", "r²SCAN+U can choose the wrong magnetic order, or give one to a crystal that really has none.", "A U can give moments to a compound with one d electron that really has none, as it does the metal SrVO₃, and VO₂, whose ions really pair."], "caution": "Some of these results are doubtful; see the notes after them.", "values": {"band_gap_eV": 1.21, "gap_type": "indirect", "valence_top_at": "zone-boundary point k = (0.5, 0, 0)", "conduction_bottom_at": "Γ", "least_direct_gap_eV": 1.37, "least_direct_gap_at": "near k = (0, 0, 0.4)", "sizes_of_the_largest_moments_within_atomic_spheres_μB": {"Mo": 0.52}}, "structure": {"cell": {"a": 5.77, "b": 5.832, "c": 10.037, "beta": 124.49}, "sites": [["Sr", "4e", 0.2569, 0.0379, 0.7521], ["Dy", "2a", 0, 0, 0], ["Mo", "2d", 0.5, 0, 0.5], ["O", "4e", 0.189, 0.0207, 0.2638], ["O", "4e", 0.2641, 0.6876, 0.0349], ["O", "4e", 0.3485, 0.2192, 0.0415]], "relaxed_in": "r²SCAN+U (U = 2.7 eV on Mo)", "starting_structure": "a calculated one from the Materials Project"}, "ground_state": {"method": "r²SCAN+U", "program": "our DFT code", "energy_above_hull_meV_per_atom": 0, "band_gap_eV": 0.89, "magnetic_order_without_4f_moments": "ferromagnetic"}, "notes_on_the_results": {"notes": ["Both edges belong to the majority spin.", "HSE06 can hold up moments and open a false gap in a compound of a 4d or 5d metal that is really a metal, as many ruthenates and molybdates are."]}, "run_times": {"this_property": ["Our DFT code, HSE06 single point with band energies, 2 runs (20 atoms, 24 k-points, bands at 5 k-points, spin-polarised): 4.9 to 5.5 min each on 16 vCPUs (AMD EPYC).", "Our DFT code, PBEsol+U single point, 2 runs (20 atoms, 8 k-points, spin-polarised): 14 to 15 s each on 4 vCPUs (AMD EPYC).", "Our DFT code, PBEsol+U search for the lowest filling of the orbitals (20 atoms, 8 k-points, spin-polarised, light settings): 2.2 min on 4 vCPUs (AMD EPYC).", "Together these used 2.9 vCPU-hours."]}}